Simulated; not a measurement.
{"formula": "CeCoIn5", "space_group": "P4/mmm", "property": "the elastic constants, and the bulk, shear and Young's moduli", "method": {"name": "small strains, starting from the crystal as relaxed in revPBE", "program": "our DFT code", "run_in": "revPBE", "as_run": ["Our DFT code strained the relaxed crystal, in revPBE."], "in_general": "The cell is strained slightly along each independent direction, its atoms are relaxed, and the elastic constants are read from the stresses, in the ground state's own method and magnetic order. The moduli are Hill's means for a dense polycrystal at 0 K. They say how a perfect crystal gives at first, and nothing of when it yields or breaks. Our DFT code, VASP or ABINIT gives the forces and stresses, and our own scripts fit the constants to them. Outside our DFT code they also relax the atoms, and they correct VASP's stress for its cutoff."}, "notes": ["Our DFT code strained the relaxed crystal, in revPBE."], "structure": {"cell": {"a": 4.682, "c": 7.624}, "sites": [["Ce", "1a", 0, 0, 0], ["Co", "1b", 0, 0, 0.5], ["In", "1c", 0.5, 0.5, 0], ["In", "4i", 0, 0.5, 0.3086]], "relaxed_in": "revPBE", "starting_structure": "a measured one from the Crystallography Open Database"}, "values": {"bulk_modulus_in_GPa": 60, "shear_modulus_in_GPa": 37, "Young's_modulus_in_GPa": 92}, "notes_on_the_results": {"notes": ["Elastic constants in GPa (atoms relaxed under strains of about 2%, x along a and y in the plane of a and b): C₁₁ = 111, C₁₂ = 32.2, C₁₃ = 36.0, C₃₃ = 111, C₄₄ = 33.4, C₆₆ = 42.2.", "A polycrystal, by Hill's mean: bulk modulus 60.1 GPa, shear modulus 36.9 GPa, Young's modulus 91.8 GPa, Poisson's ratio 0.25."]}, "run_times": {"this_calculation": ["Our DFT code, revPBE relaxation in a fixed cell for the elastic constants, 5 runs (7 atoms, 2,025 k-points, spin-polarised): from 98 s (3 steps) to 8.4 min (4 steps) on 16 vCPUs, summing to 22 min."]}}